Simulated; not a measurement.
{"series": "ZrO2 with 2n Y on cation sites, n Si on cation sites and n anion vacancies, in a cell of 32 formula units, stress-free", "what_changes": "the number n", "about": "These values are gathered from the members' own records, and the series may have further members that aren't given here. A pair of members is compared in the methods that have both. The methods disagree on it if two put it in opposite orders, each by more than any stated margin, and it's otherwise too close to tell if one is within that margin. Signs are counted likewise. A percentage is null where the mean size is within the margin. Agreement between methods doesn't show that they're right.", "quantities": [{"quantity": "the monoclinic (P2₁/c) phase's energy over the polar phase's, in meV per formula unit", "methods_and_checks": ["DFT, from structures that the learned potential PET-MAD proposed. Each semilocal functional has its own relaxations, and any other method is a single point on those of r²SCAN+rVV10. The nearest checks against measurements follow, for r²SCAN+rVV10. The tetragonal phase's energy over the monoclinic's at 0 K, against the heats of that change in hot HfO2 and ZrO2: 28% too high on 2 values (mark 30%); the change is 98% off. This missed our marks. Whether the dopants with which one lab found a high remanent polarisation (Y, La, Sr, Ba, Nd, Sm and Er) favour polar over monoclinic HfO2, at 6.25%, more than those with a low one (Al, Ga, In, Mg, Co and Ni): 42 of 42 pairs go the right way. This met our marks. The order within either group wasn't tested. Which way HfO2's phases move with more Y, Sr, Ba, Mg or Ce, against experiment: 5 of 6 go the right way. This met our marks. The wrong one is Mg's."], "members": [{"member": "n = 0 (Zr32O64)", "r²SCAN+rVV10": -34.2, "r²SCAN": -50.4, "PBEsol": -52.7, "LDA": -39.5, "HSE06": -62.7, "RPA@r²SCAN": -39.3}, {"member": "n = 1 (Zr29Y2SiO63)", "r²SCAN+rVV10": -20.7, "r²SCAN": -38.0, "PBEsol": -38.7, "LDA": -23.4, "HSE06": -53.5}, {"member": "n = 2 (Zr26Y4Si2O62)", "note": "Its own record lists a doubt. The cell that is listed as the monoclinic phase is strongly distorted, and lies 32% of the way to the tetragonal phase.", "r²SCAN": -19.9, "PBEsol": -15.3, "LDA": 4.1, "HSE06": -32.5}]}, {"quantity": "the tetragonal (P4₂/nmc) phase's energy over the polar phase's, in meV per formula unit", "methods_and_checks": ["DFT, from structures that the learned potential PET-MAD proposed. Each semilocal functional has its own relaxations, and any other method is a single point on those of r²SCAN+rVV10. The nearest checks against measurements follow, for r²SCAN+rVV10. The tetragonal phase's energy over the monoclinic's at 0 K, against the heats of that change in hot HfO2 and ZrO2: 28% too high on 2 values (mark 30%); the change is 98% off. This missed our marks. Whether the dopants with which one lab found a high remanent polarisation (Y, La, Sr, Ba, Nd, Sm and Er) favour polar over monoclinic HfO2, at 6.25%, more than those with a low one (Al, Ga, In, Mg, Co and Ni): 42 of 42 pairs go the right way. This met our marks. The order within either group wasn't tested. Which way HfO2's phases move with more Y, Sr, Ba, Mg or Ce, against experiment: 5 of 6 go the right way. This met our marks. The wrong one is Mg's."], "members": [{"member": "n = 0 (Zr32O64)", "r²SCAN+rVV10": 26.8, "r²SCAN": 30.4, "PBEsol": 26.0, "LDA": 10.1, "HSE06": 31.7, "RPA@r²SCAN": 24.3}, {"member": "n = 1 (Zr29Y2SiO63)", "r²SCAN+rVV10": -30.9, "r²SCAN": -27.3, "PBEsol": -28.3, "LDA": -45.6, "HSE06": -27.5}, {"member": "n = 2 (Zr26Y4Si2O62)", "note": "Its own record lists a doubt. Of the Hf and Zr that could have eight bonds in the tetragonal cell, fewer keep them in r²SCAN (46%) than in r²SCAN+rVV10 (72%). So that cell has distorted there, and part of the difference between the functionals is one of structure.", "PBEsol": -70.2, "LDA": -84.8, "HSE06": -72.0}]}, {"quantity": "the polar phase's gap, in eV", "methods_and_checks": ["DFT, from structures that the learned potential PET-MAD proposed. Each semilocal functional has its own relaxations, and any other method is a single point on those of r²SCAN+rVV10. The gap counts a defect's level. The nearest checks against measurements follow. The HSE06 gap, against a film of Hf0.5Zr0.5O2: 6% too high on 1 value (mark 10%). This met our marks."], "members": [{"member": "n = 0 (Zr32O64)", "r²SCAN+rVV10": 4.4, "r²SCAN": 4.4, "PBEsol": 3.87, "LDA": 3.9, "HSE06": 5.52, "G₀W₀@r²SCAN": 5.76}, {"member": "n = 1 (Zr29Y2SiO63)", "r²SCAN+rVV10": 4.1, "r²SCAN": 4.13, "PBEsol": 3.63, "LDA": 3.63, "HSE06": 5.21}, {"member": "n = 2 (Zr26Y4Si2O62)", "r²SCAN+rVV10": 4.24, "r²SCAN": 4.24, "PBEsol": 3.74, "LDA": 3.77, "HSE06": 5.34}], "agreement": {"margin": 0.03, "all methods": {"on_each_member's_sign": {"agree": 3, "disagree": 0}, "on_each_pair's_order": {"agree": 3, "disagree": 0}}, "r²SCAN against r²SCAN+rVV10": {"on_each_member's_sign": {"agree": 3, "disagree": 0}, "on_each_pair's_order": {"agree": 3, "disagree": 0}, "mean_difference": 0.01, "mean_absolute_difference_as_percent_of_the_mean_size": 0.2, "mean_absolute_difference_in_changes_between_members_as_percent_of_their_mean_size": 10.0}, "PBEsol against r²SCAN+rVV10": {"on_each_member's_sign": {"agree": 3, "disagree": 0}, "on_each_pair's_order": {"agree": 3, "disagree": 0}, "mean_difference": -0.5, "mean_absolute_difference_as_percent_of_the_mean_size": 11.8, "mean_absolute_difference_in_changes_between_members_as_percent_of_their_mean_size": 20.0}, "LDA against r²SCAN+rVV10": {"on_each_member's_sign": {"agree": 3, "disagree": 0}, "on_each_pair's_order": {"agree": 3, "disagree": 0}, "mean_difference": -0.48, "mean_absolute_difference_as_percent_of_the_mean_size": 11.3, "mean_absolute_difference_in_changes_between_members_as_percent_of_their_mean_size": 10.0}, "HSE06 against r²SCAN+rVV10": {"on_each_member's_sign": {"agree": 3, "disagree": 0}, "on_each_pair's_order": {"agree": 3, "disagree": 0}, "mean_difference": 1.11, "mean_absolute_difference_as_percent_of_the_mean_size": 26.1, "mean_absolute_difference_in_changes_between_members_as_percent_of_their_mean_size": 6.7}}}, {"quantity": "the barrier to uniform reversal by the tetragonal structure, in meV per formula unit", "methods_and_checks": ["DFT, from structures that the learned potential PET-MAD proposed. Each semilocal functional has its own relaxations, and any other method is a single point on those of r²SCAN+rVV10. A barrier is its top over the starting state, so it leaves out the larger climb from any lower structure on the way. Barriers have no measured values. The nearest checks against measurements follow, for r²SCAN+rVV10. The steepest slope of a uniform reversal's energy against its polarisation, on the route where it's least, against the coercive fields along c of (111) HfO2 films with Ce, Y or Zr: 7.7 times as large on 5 values (mark 50%). This missed our marks. Films switch by nuclei and moving walls."], "members": [{"member": "n = 0 (Zr32O64)", "r²SCAN+rVV10": 42.2, "r²SCAN": 40.8, "PBEsol": 41.5, "LDA": 39.0, "HSE06": 41.1, "RPA@r²SCAN": 45.6}, {"member": "n = 1 (Zr29Y2SiO63)", "r²SCAN+rVV10": 40.4, "r²SCAN": 40.2, "PBEsol": 38.2, "LDA": 35.1, "HSE06": 40.2}, {"member": "n = 2 (Zr26Y4Si2O62)", "note": "No value, as the reversed state relaxed to a structure nearer to the tetragonal phase."}], "agreement": {"margin": 2.0, "all methods": {"on_each_member's_sign": {"agree": 2, "disagree": 0}, "on_each_pair's_order": {"agree": 0, "disagree": 0, "too_close_to_tell": 1}}, "r²SCAN against r²SCAN+rVV10": {"on_each_member's_sign": {"agree": 2, "disagree": 0}, "on_each_pair's_order": {"agree": 0, "disagree": 0, "too_close_to_tell": 1}, "mean_difference": -0.8, "mean_absolute_difference_as_percent_of_the_mean_size": 1.9, "mean_absolute_difference_in_changes_between_members_as_percent_of_their_mean_size": null}, "PBEsol against r²SCAN+rVV10": {"on_each_member's_sign": {"agree": 2, "disagree": 0}, "on_each_pair's_order": {"agree": 0, "disagree": 0, "too_close_to_tell": 1}, "mean_difference": -1.45, "mean_absolute_difference_as_percent_of_the_mean_size": 3.5, "mean_absolute_difference_in_changes_between_members_as_percent_of_their_mean_size": null}, "LDA against r²SCAN+rVV10": {"on_each_member's_sign": {"agree": 2, "disagree": 0}, "on_each_pair's_order": {"agree": 0, "disagree": 0, "too_close_to_tell": 1}, "mean_difference": -4.25, "mean_absolute_difference_as_percent_of_the_mean_size": 10.3, "mean_absolute_difference_in_changes_between_members_as_percent_of_their_mean_size": null}, "HSE06 against r²SCAN+rVV10": {"on_each_member's_sign": {"agree": 2, "disagree": 0}, "on_each_pair's_order": {"agree": 0, "disagree": 0, "too_close_to_tell": 1}, "mean_difference": -0.65, "mean_absolute_difference_as_percent_of_the_mean_size": 1.6, "mean_absolute_difference_in_changes_between_members_as_percent_of_their_mean_size": null}}}, {"quantity": "the barrier to uniform reversal across the cation planes, in meV per formula unit", "methods_and_checks": ["DFT, from structures that the learned potential PET-MAD proposed. Each semilocal functional has its own relaxations, and any other method is a single point on those of r²SCAN+rVV10. A barrier is its top over the starting state, so it leaves out the larger climb from any lower structure on the way. Barriers have no measured values. The nearest checks against measurements follow, for r²SCAN+rVV10. The steepest slope of a uniform reversal's energy against its polarisation, on the route where it's least, against the coercive fields along c of (111) HfO2 films with Ce, Y or Zr: 7.7 times as large on 5 values (mark 50%). This missed our marks. Films switch by nuclei and moving walls."], "members": [{"member": "n = 0 (Zr32O64)", "r²SCAN+rVV10": 129.1, "r²SCAN": 142.4, "PBEsol": 134.8, "LDA": 130.7, "HSE06": 163.8, "RPA@r²SCAN": 144.0}, {"member": "n = 1 (Zr29Y2SiO63)", "r²SCAN+rVV10": 124.5, "r²SCAN": 137.0, "PBEsol": 123.2, "LDA": 119.2, "HSE06": 155.4}, {"member": "n = 2 (Zr26Y4Si2O62)", "note": "Its own record lists a doubt. In r²SCAN, the reversed state of the route across the cation planes distorted past our own limits for counting it as that phase, or changed its variant.", "r²SCAN+rVV10": 171.6, "PBEsol": 160.6, "LDA": 168.1, "HSE06": 195.0}], "agreement": {"margin": 2.0, "all methods": {"on_each_member's_sign": {"agree": 3, "disagree": 0}, "on_each_pair's_order": {"agree": 3, "disagree": 0}}, "PBEsol against r²SCAN+rVV10": {"on_each_member's_sign": {"agree": 3, "disagree": 0}, "on_each_pair's_order": {"agree": 3, "disagree": 0}, "mean_difference": -2.2, "mean_absolute_difference_as_percent_of_the_mean_size": 4.2, "mean_absolute_difference_in_changes_between_members_as_percent_of_their_mean_size": 35.5}, "LDA against r²SCAN+rVV10": {"on_each_member's_sign": {"agree": 3, "disagree": 0}, "on_each_pair's_order": {"agree": 3, "disagree": 0}, "mean_difference": -2.4, "mean_absolute_difference_as_percent_of_the_mean_size": 2.4, "mean_absolute_difference_in_changes_between_members_as_percent_of_their_mean_size": 14.6}, "HSE06 against r²SCAN+rVV10": {"on_each_member's_sign": {"agree": 3, "disagree": 0}, "on_each_pair's_order": {"agree": 3, "disagree": 0}, "mean_difference": 29.7, "mean_absolute_difference_as_percent_of_the_mean_size": 20.9, "mean_absolute_difference_in_changes_between_members_as_percent_of_their_mean_size": 24.0}, "r²SCAN against r²SCAN+rVV10": {"on_each_member's_sign": {"agree": 2, "disagree": 0}, "on_each_pair's_order": {"agree": 1, "disagree": 0}, "mean_difference": 12.9, "mean_absolute_difference_as_percent_of_the_mean_size": 10.2, "mean_absolute_difference_in_changes_between_members_as_percent_of_their_mean_size": 17.4}}}, {"quantity": "the barrier on the lowest free path found, in meV per formula unit", "methods_and_checks": ["DFT, from structures that the learned potential PET-MAD proposed. Each semilocal functional has its own relaxations, and any other method is a single point on those of r²SCAN+rVV10. A barrier is its top over the starting state, so it leaves out the larger climb from any lower structure on the way. On a free path the rows of atoms needn't reverse in step, so its barrier depends on the cell's size. The main method is r²SCAN+rVV10. The other methods have only the saddle that is highest in the main one. Barriers have no measured values. The nearest checks against measurements follow, for r²SCAN+rVV10. The steepest slope of a uniform reversal's energy against its polarisation, on the route where it's least, against the coercive fields along c of (111) HfO2 films with Ce, Y or Zr: 7.7 times as large on 5 values (mark 50%). This missed our marks. Films switch by nuclei and moving walls."], "members": [{"member": "n = 0 (Zr32O64)", "note": "Its rows are in step at its top.", "r²SCAN+rVV10": 42.2, "r²SCAN": 40.8, "PBEsol": 41.6, "LDA": 38.3, "HSE06": 40.9}, {"member": "n = 1 (Zr29Y2SiO63)", "note": "Its rows are in step at its top. Not every route had a reversed state to search towards.", "r²SCAN+rVV10": 38.7, "r²SCAN": 38.8, "PBEsol": 33.9, "LDA": 32.8, "HSE06": 38.4}, {"member": "n = 2 (Zr26Y4Si2O62)", "note": "Not every route had a reversed state to search towards.", "r²SCAN+rVV10": 73.7, "r²SCAN": 77.7, "PBEsol": 68.5, "LDA": 69.5, "HSE06": 84.2}], "agreement": {"margin": 2.0, "all methods": {"on_each_member's_sign": {"agree": 3, "disagree": 0}, "on_each_pair's_order": {"agree": 2, "disagree": 0, "too_close_to_tell": 1}}, "r²SCAN against r²SCAN+rVV10": {"on_each_member's_sign": {"agree": 3, "disagree": 0}, "on_each_pair's_order": {"agree": 2, "disagree": 0, "too_close_to_tell": 1}, "mean_difference": 0.9, "mean_absolute_difference_as_percent_of_the_mean_size": 3.6, "mean_absolute_difference_in_changes_between_members_as_percent_of_their_mean_size": 15.4}, "PBEsol against r²SCAN+rVV10": {"on_each_member's_sign": {"agree": 3, "disagree": 0}, "on_each_pair's_order": {"agree": 3, "disagree": 0}, "mean_difference": -3.53, "mean_absolute_difference_as_percent_of_the_mean_size": 6.9, "mean_absolute_difference_in_changes_between_members_as_percent_of_their_mean_size": 13.1}, "LDA against r²SCAN+rVV10": {"on_each_member's_sign": {"agree": 3, "disagree": 0}, "on_each_pair's_order": {"agree": 3, "disagree": 0}, "mean_difference": -4.67, "mean_absolute_difference_as_percent_of_the_mean_size": 9.1, "mean_absolute_difference_in_changes_between_members_as_percent_of_their_mean_size": 5.7}, "HSE06 against r²SCAN+rVV10": {"on_each_member's_sign": {"agree": 3, "disagree": 0}, "on_each_pair's_order": {"agree": 3, "disagree": 0}, "mean_difference": 2.97, "mean_absolute_difference_as_percent_of_the_mean_size": 7.8, "mean_absolute_difference_in_changes_between_members_as_percent_of_their_mean_size": 33.7}}}, {"quantity": "the polarisation that reverses by the tetragonal structure, in μC/cm²", "methods_and_checks": ["DFT, from structures that the learned potential PET-MAD proposed. Each semilocal functional has its own relaxations, and any other method is a single point on those of r²SCAN+rVV10. The nearest checks against measurements follow, for r²SCAN+rVV10. The polarisation by the tetragonal route, against spontaneous ones inferred from Y-doped HfO2 films: 12% off on 3 values (mark 20%). This met our marks. That polarisation, against √3 times the remanent one of (111) HfO2 films with Ce, Y or Zr: 2.1 times as large on 5 values (mark 20%); the changes are 46% off; 2 of 2 go the right way. This missed our marks. A remanent value counts only the part of a film that is polar and switches."], "members": [{"member": "n = 0 (Zr32O64)", "r²SCAN+rVV10": 53.7, "r²SCAN": 51.7, "PBEsol": 54.5, "LDA": 56.4}, {"member": "n = 1 (Zr29Y2SiO63)", "r²SCAN+rVV10": 41.4, "r²SCAN": 40.0, "PBEsol": 43.2, "LDA": 43.7}, {"member": "n = 2 (Zr26Y4Si2O62)", "note": "No value, as the reversed state relaxed to a structure nearer to the tetragonal phase."}], "agreement": {"all methods": {"on_each_member's_sign": {"agree": 2, "disagree": 0}, "on_each_pair's_order": {"agree": 1, "disagree": 0}}, "r²SCAN against r²SCAN+rVV10": {"on_each_member's_sign": {"agree": 2, "disagree": 0}, "on_each_pair's_order": {"agree": 1, "disagree": 0}, "mean_difference": -1.7, "mean_absolute_difference_as_percent_of_the_mean_size": 3.6, "mean_absolute_difference_in_changes_between_members_as_percent_of_their_mean_size": 4.9}, "PBEsol against r²SCAN+rVV10": {"on_each_member's_sign": {"agree": 2, "disagree": 0}, "on_each_pair's_order": {"agree": 1, "disagree": 0}, "mean_difference": 1.3, "mean_absolute_difference_as_percent_of_the_mean_size": 2.7, "mean_absolute_difference_in_changes_between_members_as_percent_of_their_mean_size": 8.1}, "LDA against r²SCAN+rVV10": {"on_each_member's_sign": {"agree": 2, "disagree": 0}, "on_each_pair's_order": {"agree": 1, "disagree": 0}, "mean_difference": 2.5, "mean_absolute_difference_as_percent_of_the_mean_size": 5.3, "mean_absolute_difference_in_changes_between_members_as_percent_of_their_mean_size": 3.3}}}, {"quantity": "the polarisation that reverses across the cation planes, in μC/cm²", "methods_and_checks": ["DFT, from structures that the learned potential PET-MAD proposed. Each semilocal functional has its own relaxations, and any other method is a single point on those of r²SCAN+rVV10. The nearest checks against measurements follow, for r²SCAN+rVV10. The polarisation by the tetragonal route, against spontaneous ones inferred from Y-doped HfO2 films: 12% off on 3 values (mark 20%). This met our marks. That polarisation, against √3 times the remanent one of (111) HfO2 films with Ce, Y or Zr: 2.1 times as large on 5 values (mark 20%); the changes are 46% off; 2 of 2 go the right way. This missed our marks. A remanent value counts only the part of a film that is polar and switches."], "members": [{"member": "n = 0 (Zr32O64)", "r²SCAN+rVV10": 66.5, "r²SCAN": 67.8, "PBEsol": 66.2, "LDA": 66.1}, {"member": "n = 1 (Zr29Y2SiO63)", "r²SCAN+rVV10": 71.5, "r²SCAN": 72.2, "PBEsol": 70.9, "LDA": 71.8}, {"member": "n = 2 (Zr26Y4Si2O62)", "note": "Its own record lists a doubt. In r²SCAN, the reversed state of the route across the cation planes distorted past our own limits for counting it as that phase, or changed its variant.", "r²SCAN+rVV10": 76.5, "PBEsol": 76.7, "LDA": 77.9}], "agreement": {"all methods": {"on_each_member's_sign": {"agree": 3, "disagree": 0}, "on_each_pair's_order": {"agree": 3, "disagree": 0}}, "PBEsol against r²SCAN+rVV10": {"on_each_member's_sign": {"agree": 3, "disagree": 0}, "on_each_pair's_order": {"agree": 3, "disagree": 0}, "mean_difference": -0.233, "mean_absolute_difference_as_percent_of_the_mean_size": 0.5, "mean_absolute_difference_in_changes_between_members_as_percent_of_their_mean_size": 8.0}, "LDA against r²SCAN+rVV10": {"on_each_member's_sign": {"agree": 3, "disagree": 0}, "on_each_pair's_order": {"agree": 3, "disagree": 0}, "mean_difference": 0.433, "mean_absolute_difference_as_percent_of_the_mean_size": 1.0, "mean_absolute_difference_in_changes_between_members_as_percent_of_their_mean_size": 18.0}, "r²SCAN against r²SCAN+rVV10": {"on_each_member's_sign": {"agree": 2, "disagree": 0}, "on_each_pair's_order": {"agree": 1, "disagree": 0}, "mean_difference": 1.0, "mean_absolute_difference_as_percent_of_the_mean_size": 1.4, "mean_absolute_difference_in_changes_between_members_as_percent_of_their_mean_size": 12.0}}}]}